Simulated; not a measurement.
{"formula": "Cs2LiGdCl6", "space_group": "Fm-3m", "property": "magnetic ground state among collinear orders", "method": {"name": "r²SCAN+rVV10", "program": "dft", "known_error": "On compounds whose moments are Gd's in our tests, it told rightly whether a magnet has a net moment or is an antiferromagnet in 74 of 88, and gave a net moment to 14 of the 68 antiferromagnets. Its competing phases and elements may have used any of our builds. Put on one zero, their energies agreed within 0.13 meV per atom in nine of ten, but about one magnetic run in fifty ended in another state."}, "notes": ["The moments are spins alone, and a site's is that within a sphere whose radius is about 0.4 of its atom's shortest bond.", "The gap of a halide in r²SCAN+rVV10 is typically 25 to 35% too narrow, by our tests."], "caution": "Some of these results are doubtful; see the notes after them.", "values": {"magnetic_order": "ferromagnetic", "kind_of_order_is_decided_in_this_method": false, "net_moment_μB_per_formula_unit": 7.0, "magnetisation_T": 0.29, "site_moments_μB": {"Gd": 6.94}, "list_of_orders": [{"order": "spins opposed in 2/3 of the Gd–Gd pairs at 7.38 Å", "energy_meV_per_magnetic_atom": -0.1}, {"order": "spins opposed in half of the Gd–Gd pairs at 7.38 Å", "energy_meV_per_magnetic_atom": 0.0}, {"order": "parallel spins", "energy_meV_per_magnetic_atom": 0}]}, "structure": {"cell": {"a": 10.432}, "sites": [["Cs", "8c", 0.25, 0.25, 0.25], ["Li", "4a", 0, 0, 0], ["Gd", "4b", 0.5, 0.5, 0.5], ["Cl", "24e", 0.2458, 0, 0]], "relaxed_in": "r²SCAN+rVV10", "starting_structure": "a calculated one from the Materials Project"}, "ground_state": {"method": "r²SCAN+rVV10", "program": "dft", "energy_above_hull_meV_per_atom": 0}, "notes_on_the_results": {"notes": ["By their coarse meshes of k-points, the list's energies can be several meV off.", "The magnetic order is undecided, since the lowest states are too close to rank with confidence. One of them has opposed spins and no net moment, and the values are for another. The spins lie 7.4 Å or more apart and hardly couple, so they would be paramagnetic at all but the lowest temperatures.", "No state is clearly lower than this one, of those found from three collinear starts. The list's distances and energies, per Gd, are from rougher runs with fewer k-points, on the structure relaxed from parallel spins. With the full k-points, and relaxed only where that promised a gain, the best other state lies 0.1 meV per Gd lower. That is so slight that parallel spins are shown by convention."]}}